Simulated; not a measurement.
{"formula": "P2TeS6", "space_group": "R3", "property": "surface energy and band edges", "of": {"face": "(0 0 0 1)", "terminations": ["3 S, with P at 0.56 Å beneath it as cut", "3 S, with P at 0.57 Å beneath it as cut"]}, "method": {"name": "r²SCAN+rVV10 on a slab, with HSE06 for the band edges that are marked so", "program": "dft", "known_error": "In our tests on ten faces, ionisation energies were on average 0.4 eV off in HSE06 and 0.8 in r²SCAN, and up to 1.1 and 1.7 too low (MgO), and seven faces' affinities 0.3 and 0.4 eV off on average, and up to 0.9 and 1.2; the surface energy is untested."}, "notes": ["Layers, chains or molecules can stay where the learned potential left them, with forces under the limit, so the outer atoms' moves are unsure.", "The cut breaks no bond between nearest neighbours.", "The slab's two sides differ, so its energy and stress are their means, and any pair of numbers is in the order of the terminations.", "The slab is bare and stoichiometric. A learned potential (PET-OMat) chose its cut and starting positions, from which r²SCAN+rVV10 relaxed it, with its middle held. A reconstruction may have been missed.", "The remaining notes are on the crystal's structure and ground state.", "The gap in r²SCAN+rVV10 is typically 20 to 30% too narrow, by our tests.", "With spin–orbit coupling a gap in r²SCAN+rVV10 is usually too narrow, so it needn't be nearer the real one than the gap without."], "structure": {"cell": {"a": 6.141, "c": 19.541}, "sites": [["P", "3a", 0, 0, 0], ["P", "3a", 0, 0, 0.1136], ["Te", "3a", 0, 0, 0.3896], ["S", "9b", 0, 0.6828, 0.1427], ["S", "9b", -0.0084, 0.3126, 0.9712]], "relaxed_in": "r²SCAN+rVV10", "starting_structure": "a guess, made by putting other elements into another crystal's structure, and relaxing or resizing it with learned potentials", "slab": {"atoms": 27, "thickness_A": 19.5, "surface_cell": {"a": 6.14, "b": 6.14, "gamma": 120.0}}}, "values": {"mean_surface_energy_J_per_m2": 0.13, "cleavage_energy_meV_per_A2": 16.1, "ionisation_energy_eV": [6.21, 6.07], "electron_affinity_eV": [4.61, 4.47], "ionisation_energy_hse06_eV": [6.43, 6.28], "electron_affinity_hse06_eV": [4.43, 4.28], "mean_tensile_surface_stress_averaged_over_directions_N_per_m": -0.1, "outer_atoms_move_out_from_slab_middle_A": [{"S": 0.03}, {"S": 0.02}]}, "ground_state": {"method": "r²SCAN+rVV10", "program": "dft", "energy_above_hull_meV_per_atom": 0, "magnetic_order": "none"}, "notes_on_the_results": {"notes": ["The values leave out spin–orbit coupling, which takes the crystal's gap from 1.60 to 1.43 eV, and can move both band edges."]}, "run_times": {"this_property": ["The learned potential PET-OMat, first guess at the structure, which DFT may not use (9 atoms): 8 s on 4 vCPUs (AMD EPYC).", "The learned potential PET-OMat, screening and relaxations of candidate slabs (at most 128 atoms, 13 faces): 3.4 min on 16 vCPUs (AMD EPYC).", "r²SCAN+rVV10 single point, 2 runs (27 atoms, 16 k-points, cell with vacuum): 9 s each on 16 vCPUs.", "r²SCAN+rVV10 single point, 3 runs: from 11 s (18 atoms, 4 k-points, cell with vacuum) to 27 s (18 atoms, 16 k-points, cell with vacuum) on 4 vCPUs (Intel Xeon), summing to 53 s.", "r²SCAN+rVV10 relaxation in a fixed cell, 2 runs (9 k-points, cell with vacuum, 5 steps): 5 s (18 atoms) and 21 s (27 atoms) on 16 vCPUs.", "r²SCAN+rVV10 single point with band energies (27 atoms, 16 k-points, bands at 8 k-points, cell with vacuum): 16 s on 16 vCPUs (Intel Xeon).", "r²SCAN+rVV10 single point with band energies, 2 runs (9 atoms, bands at 1 k-point): 8 s (50 k-points) and 10 s (4×4×4 k-mesh) on 4 vCPUs (Intel Xeon).", "HSE06 single point with band energies (9 atoms, 4×4×4 k-mesh, bands at 3 k-points): 25 s on 16 vCPUs (AMD EPYC).", "HSE06 single point (18 atoms, 4 k-points, cell with vacuum): 14 s on 16 vCPUs (Intel Xeon).", "Together these used 86 vCPU-minutes."]}}